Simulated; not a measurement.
{"formula": "Bi2CuO4", "space_group": "P4/ncc", "property": "core-level shift in X-ray photoemission", "of": {"line": "Cu 2p", "reference": "copper, in space group 225"}, "method": {"name": "r²SCAN without spin–orbit coupling, with a core electron lifted to the lowest empty level on one atom in a supercell of 56 atoms, and the valence electrons relaxed (ΔSCF). Our own script subtracts the reference crystal's result", "program": "VASP 6.6.1, with our DFT code and pydefect 0.10.1 for a charged supercell's images", "known_error": "Our only tests on magnets were ten lines of Fe, Co, Ni, NiO, Co₃Sn₂S₂, CuBi₂O₄ and VN (to which r²SCAN gives moments), of which divalent Cu's lay 1.9 eV below the measured one with the electron lifted as here, and the others from 0.7 below to 0.4 above, while in ionic oxides without moments most lines were about 1 eV too high."}, "notes": ["Counted from the valence band's top, as the known error's measurements of such crystals are too, a shift tells as much of that top as of the atom's charge. Counted from the Fermi level, as most spectra are, the line would lie higher by up to that top's real distance from the conduction band. The top is r²SCAN's, whose error differs between kinds of state, so a small shift between two crystals with unlike tops may be the functional's.", "A positive shift is a higher binding energy than the reference's. The initial-state part is from the level's depth in the ground state, and the screening part is positive where the hole is screened less well than in the reference. Satellites, vibrations and surfaces are left out.", "The reference was calculated at its measured structure.", "The remaining notes are on the crystal's structure and ground state.", "r²SCAN can choose the wrong magnetic order, or give one to a crystal that really has none."], "caution": "Some of these results are doubtful; see the notes after them.", "structure": {"origin_choice": 2, "cell": {"a": 8.497, "c": 5.849}, "sites": [["Bi", "8f", 0.0815, 0.9185, 0.25], ["Cu", "4c", 0.25, 0.25, 0.0772], ["O", "16g", 0.0488, 0.1439, 0.0895]], "relaxed_in": "r²SCAN", "starting_structure": "a measured one from the Crystallography Open Database"}, "values": {"binding_energy_from_the_valence_band_top_eV": 931.49, "binding_energy_shift_eV": -1.21, "initial_state_part_eV": -0.04, "screening_part_eV": -1.17, "counted_from": "the valence band's top", "reference_counted_from": "the Fermi level"}, "ground_state": {"method": "r²SCAN", "program": "our DFT code", "energy_above_hull_meV_per_atom": 0, "magnetic_order": "antiferromagnetic"}, "notes_on_the_results": {"notes": ["Divalent Cu's line probably comes out about 2 eV too low, so even the shift's sign may be wrong.", "The spins were started in the crystal's antiferromagnetic order. The reference, copper, is calculated with no moments allowed, so any shift includes what the moments themselves do. The calculated moment on Cu, if it is real, would split the line into a multiplet. That is left out, since the level is averaged over both spins, so a spectrum's tallest peak may lie elsewhere. The hole changes its atom's valence moment from 0.6 to 0.0 μB. A real line then has satellites, and this is the energy of its best screened part.", "In r²SCAN, whose gaps are usually too narrow, the hole pulls an empty level down to the valence band, and electrons fall into it. That makes the energy less sure than usual. With the core electron taken out, the supercell's charge then spreads through that band, and a point charge's correction for its periodic images doesn't apply. So the energy is a neutral supercell's, in which the core electron stays, and which has no such correction. That stands for photoemission with the lowered level filled, since taking an electron from the valence band's top, far from the hole, costs nothing on this scale. If a real hole pulls such a level down too, its line has satellites, and this is the energy of its best screened part.", "The level's depth is from the crystal's own cell, and the screening part from two runs of the supercell with the same settings, with the hole and without. There the hole's atom is a species of its own, and the others may have softer PAW files. The neutral supercell was run beside a charged one, and is taken since its energy is lower than that one's with the correction. Its valence band's top is placed by a further run of the crystal's own cell, with the other atoms' PAW files.", "The remaining notes are on the crystal's structure and ground state.", "Without a U, the gap in r²SCAN of a compound with moments on an open d shell can be several times too narrow."]}, "run_times": {"this_property": ["Our DFT code, PBEsol+U DFPT permittivity and Born charges with their ground state (28 atoms, 54 k-points, 96-point k-mesh for the field's response in a reduced basis, spin-polarised): 7.4 min on 16 vCPUs (AMD EPYC).", "pydefect, image-charge correction: 1 s on 4 vCPUs (AMD EPYC).", "Its runs, timed or not, include those on its reference."]}}